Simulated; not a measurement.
{"formula": "C30H24O4P2", "space_group": "P-1", "property": "Bader charges", "method": {"name": "r²SCAN+rVV10, with Bader's analysis of the density", "program": "our DFT code", "known_error": "In our tests on over 100 crystals, our DFT code's and VASP's mean charges of an element differed by 0.01 e in the median, and by about 0.3 e at most, in perchlorates, where our DFT code's match a calculation with all the electrons."}, "notes": ["Sites are numbered by element in the order of the structure's list, and are given only where an element's atoms differ by 0.05 e or more.", "A Bader charge is not an oxidation state: in a salt it's usually smaller, and in an alloy it also counts how the atoms share the space.", "Our own script averages the atoms' charges, and gives any maximum of the density on a bond between two like atoms of a non-metal or metalloid to those atoms.", "The remaining notes are on the crystal's structure and ground state.", "In a crystal of molecules, the gap in r²SCAN+rVV10 was typically 35 to 45% narrower than by G₀W₀ in our tests."], "values": {"mean_charges_e": {"C": -0.09, "H": 0.08, "P": 3.43, "O": -1.46}, "charges_of_unlike_sites_e": {"C1": -0.03, "C2": -0.05, "C3": -0.04, "C4": 0.42, "C5": -0.01, "C6": -0.02, "C7": -0.01, "C8": -0.72, "C9": -0.04, "C10": -0.03, "C11": -0.73, "C12": -0.03, "C13": -0.04, "C14": -0.04, "C15": -0.05, "H1": 0.06, "H2": 0.07, "H3": 0.06, "H4": 0.08, "H5": 0.07, "H6": 0.07, "H7": 0.15, "H8": 0.06, "H9": 0.08, "H10": 0.08, "H11": 0.09, "H12": 0.05, "O1": -1.4, "O2": -1.51}, "mean_basin_volumes_Å3": {"C": 11.4, "H": 6.5, "P": 4.2, "O": 17.2}}, "structure": {"cell": {"a": 7.357, "b": 8.512, "c": 9.647, "alpha": 90.73, "beta": 92.87, "gamma": 96.63}, "sites": [["C", "2i", 0.009, 0.3261, 0.3633], ["C", "2i", 0.0231, 0.1952, 0.5831], ["C", "2i", 0.0639, 0.7882, 0.5462], ["C", "2i", 0.0804, 0.3748, 0.9491], ["C", "2i", 0.1031, 0.6147, 0.0851], ["C", "2i", 0.1668, 0.4256, 0.403], ["C", "2i", 0.1843, 0.4878, 0.0338], ["C", "2i", 0.1825, 0.2945, 0.6229], ["C", "2i", 0.253, 0.4105, 0.5327], ["C", "2i", 0.3321, 0.9576, 0.8638], ["C", "2i", 0.3925, 0.0829, 0.7793], ["C", "2i", 0.4076, 0.8158, 0.8541], ["C", "2i", 0.3981, 0.0776, 0.3243], ["C", "2i", 0.4591, 0.2023, 0.2401], ["C", "2i", 0.4716, 0.9351, 0.3144], ["H", "2i", 0.0318, 0.8952, 0.347], ["H", "2i", 0.0587, 0.6617, 0.7379], ["H", "2i", 0.188, 0.8646, 0.5776], ["H", "2i", 0.183, 0.7047, 0.1504], ["H", "2i", 0.2234, 0.5149, 0.3331], ["H", "2i", 0.2281, 0.9716, 0.9373], ["H", "2i", 0.3275, 0.4791, 0.0592], ["H", "2i", 0.2945, 0.0926, 0.3981], ["H", "2i", 0.3628, 0.718, 0.9195], ["H", "2i", 0.3743, 0.4888, 0.5664], ["H", "2i", 0.4045, 0.3146, 0.2476], ["H", "2i", 0.4247, 0.8374, 0.3802], ["P", "2i", 0.3095, 0.2723, 0.7835], ["O", "2i", 0.1603, 0.2453, 0.9003], ["O", "2i", 0.4549, 0.4062, 0.8084]], "relaxed_in": "r²SCAN+rVV10", "starting_structure": "a measured one from the Crystallography Open Database"}, "ground_state": {"method": "r²SCAN+rVV10", "program": "our DFT code", "energy_above_hull_meV_per_atom": 178, "magnetic_order": "none"}, "notes_on_the_results": {"notes": ["The basins leave out 4% of the cell, where the density is under 0.001 electrons per bohr³."]}, "run_times": {"this_property": ["Our DFT code, r²SCAN+rVV10 single point with Bader charges (60 atoms, 60 k-points): 36 s on 16 vCPUs (AMD EPYC)."]}}